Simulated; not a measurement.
{"formula": "Sc4Sn2CN", "space_group": "P-3m1", "property": "electron–phonon coupling and superconductivity", "method": {"name": "Harmonic phonons and their coupling to the electrons by linear response in r²SCAN, without spin–orbit coupling, and then the isotropic Eliashberg equations, with an assumed μ* of 0.13, the conventional value (arXiv:cond-mat/9604124), which we take at the phonons' root mean square energy", "program": "dft", "known_error": "In our tests on 39 superconductors it gave 0.3 to 5.5 times the measured transition temperature, and typically 1.3 times, on 20 its λ was typically 1.5 times the value inferred from experiment, and a few metals that hardly superconduct, or don't, got transitions of up to 12 K."}, "notes": ["The mesh of phonons stands for a supercell 13 Å wide. The electrons' smearing of 0.4 eV, with which the phonons were calculated, can hide a weak charge-density wave. For the sums over the Fermi surface, the phonons and their coupling were interpolated onto a much denser mesh.", "The anisotropic transition temperature is from equations that let the gap vary over the Fermi surface, and follow the density of states away from the Fermi level.", "A transition temperature of zero means that none was found down to 0.1 K."], "caution": "Some of these results are doubtful; see the notes after them.", "values": {"electron_phonon_coupling_lambda": 0.31, "lambda_by_the_element_that_moves": {"Sc": 0.11, "Sn": 0.14, "C": 0.05, "N": 0.01}, "three_lowest_branches_share_of_lambda_percent": 31, "most_strongly_coupled_share_of_the_zone_that_gives_half_of_lambda_percent": 38, "superconducting_temperature_K": 0.0, "superconducting_temperature_at_other_mu_star_K": {"0.10": 0.14, "0.16": 0}, "superconducting_temperature_anisotropic_K": 0.36, "sommerfeld_coefficient_with_phonon_enhancement_mJ_per_K2_per_mol_of_formula_units": 11, "states_of_both_spins_at_fermi_level_per_eV_per_atom": 0.46, "plasma_energy_eV": 4.3, "root_mean_square_fermi_speed_1e6_m_per_s": 0.51, "coupling_weighted_logarithmic_mean_phonon_energy_meV": 21, "coupling_weighted_root_mean_square_phonon_energy_meV": 33, "lambda_times_mean_square_phonon_energy_meV2": 340, "phonon_energy_below_which_half_of_lambda_lies_meV": 20, "highest_phonon_energy_meV": 75}, "structure": {"cell": {"a": 3.337, "c": 14.579}, "sites": [["Sc", "2d", "1/3", "2/3", 0.0831], ["Sc", "2d", "1/3", "2/3", 0.4191], ["Sn", "2d", "1/3", "2/3", 0.7461], ["C", "1a", 0, 0, 0], ["N", "1b", 0, 0, 0.5]], "relaxed_in": "r²SCAN", "starting_structure": "a calculated one from the Open Quantum Materials Database"}, "ground_state": {"method": "r²SCAN", "program": "dft", "energy_above_hull_meV_per_atom": 19, "magnetic_order": "none"}, "notes_on_the_results": {"notes": ["The density of states is averaged over much less than 0.1 eV, and a mean over that range differs from it.", "With an eighth of the points on the mesh for the Fermi surface, λ comes out within 1%. The density of states on the mesh for the Fermi surface is 3% above the converged one, so λ is probably about as much too high. The figure that is given for the states at the Fermi level is the converged one, and not the mesh's. The phonons' own mesh wasn't refined. At q = (0, 0, 0.5) and q = (0.5, 0, 0.5) in the reciprocal axes of the cell that is given, where a distortion would double the primitive cell, the phonons are merely interpolated, so an instability there could be missed.", "The Fermi level lies on a narrow peak, where the density of states is 36% above its mean over about 0.2 eV either way. The smeared phonons don't feel that peak, and scattering would wash it out, so λ may be too high.", "A run warned that the anisotropic equations gave gaps of both signs. An assumed μ* can then stand for too little repulsion, so their transition temperature may be too high."]}, "run_times": {"this_property": ["r²SCAN single point, 2 runs (8 atoms): 7 s (98 k-points) and 21 s (900 k-points) on 4 vCPUs (Intel Xeon).", "r²SCAN relaxation (8 atoms, 288 k-points, 2 steps): 13 s on 4 vCPUs (Intel Xeon).", "r²SCAN DFPT electron–phonon coupling with its ground state, Boltzmann resistivity and Eliashberg equations (8 atoms, 128 k-points, 16-point q-mesh, 3,456-point fine k- and q-mesh): 27 min on 60 vCPUs (Intel Xeon).", "Together these used 27 vCPU-hours."]}}